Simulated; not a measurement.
{"formula": "Co2Pt2GeSi", "space_group": "P4mm", "property": "band gap", "method": {"name": "HSE06, without phonons or spin–orbit coupling", "program": "dft", "known_error": "In our tests HSE06 closed several narrow gaps, of up to 0.3 eV, and an optical one of 0.75 eV. A zero can also be false where the real crystal has a lower symmetry."}, "notes": ["The remaining notes are on the crystal's structure and ground state.", "r²SCAN puts the magnetic metals Cr, Fe and Co too low in energy beside many of their compounds, so one that has been made can seem unstable, most of all where that element is among its competing phases.", "r²SCAN can give a metal moments that are too large, or that the real one lacks, and can choose the wrong order."], "caution": "The crystal's structure or ground state is in some doubt; see the notes after the results.", "values": {"band_gap_eV": 0.0}, "structure": {"cell": {"a": 3.592, "c": 6.123}, "sites": [["Co", "2c", 0.5, 0, 0], ["Pt", "1a", 0, 0, 0.3408], ["Pt", "1b", 0.5, 0.5, 0.6141], ["Ge", "1a", 0, 0, 0.744], ["Si", "1b", 0.5, 0.5, 0.2305]], "relaxed_in": "r²SCAN", "starting_structure": "a calculated one from the Open Quantum Materials Database"}, "ground_state": {"method": "r²SCAN", "program": "dft", "energy_above_hull_meV_per_atom": 119, "band_gap_eV": 0.0, "band_gap_with_spin_orbit_eV": 0.0, "magnetic_order": "ferromagnetic", "kind_of_order_is_decided_in_this_method": false}, "notes_on_the_results": {"notes": ["Neither spin has a gap at the Fermi level in HSE06.", "The remaining notes are on the crystal's structure and ground state.", "The magnetic order is undecided, since the lowest states are too close to rank with confidence."]}, "run_times": {"this_property": ["HSE06 single point with band energies (6 atoms, 216 k-points, bands at 5 k-points, spin-polarised): 46 s on 16 vCPUs (AMD EPYC).", "HSE06 single point (6 atoms, 216 k-points, spin-polarised): 46 s on 16 vCPUs (AMD EPYC).", "Together these used 25 vCPU-minutes."]}}